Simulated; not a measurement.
{"formula": "Ca2LaTaN4", "space_group": "Pmn2_1", "property": "refractive index and optical absorption", "method": {"name": "r²SCAN by independent particles, moved to HSE06's gap, without excitons, local fields, phonons or spin–orbit coupling", "program": "dft", "known_error": "In our tests on 54 crystals with direct gaps over 1.2 eV, it missed the refractive index measured below the gap by 3% on average, while Abbe numbers were about a quarter too high, and absorption near the edge was often only half the measured."}, "notes": ["r²SCAN misplaces the f levels of La, so the transitions from or to them are unreliable.", "The onsets share the error of HSE06's gap. In our tests on 150 semiconductors to which it gave 1 to 4 eV, HSE06 missed the measured gap by 0.3 eV on average, and was up to about 1 eV too narrow in ionic ones.", "Coordinates of k are in the reciprocal axes of the conventional cell.", "The remaining notes are on the crystal's structure and ground state.", "The gap in r²SCAN is typically 20 to 30% too narrow, by our tests."], "values": {"refractive_index_at_long_wavelengths": 2.31, "electronic_permittivity": 5.32, "refractive_index_at_589_nm": 2.42, "refractive_index_at_589_nm_by_polarisation": {"along a": 2.46, "along b": 2.39, "along c": 2.4}, "birefringence_at_long_wavelengths": 0.05, "birefringence_at_589_nm": 0.07, "abbe_number": 16, "onset_of_direct_absorption_at_1_per_μm_eV": 3.52, "onset_above_band_gap_eV": 0.32, "onset_of_direct_absorption_at_10_per_μm_eV": 3.87, "direct_absorption_at_589_nm_per_μm": 0, "efficiency_of_an_ideal_solar_cell_0.5_μm_thick_by_direct_absorption_percent": 1.2}, "structure": {"cell": {"a": 7.709, "b": 6.746, "c": 5.414}, "sites": [["Ca", "4b", 0.2468, 0.1661, 0], ["La", "2a", 0, 0.3498, 0.4983], ["Ta", "2a", 0, 0.6813, 0.0288], ["N", "2a", 0, 0.3929, 0.9641], ["N", "2a", 0, 0.6822, 0.3834], ["N", "4b", 0.2187, 0.8173, 0.9446]], "relaxed_in": "r²SCAN", "starting_structure": "a calculated one from the Alexandria database"}, "ground_state": {"method": "r²SCAN", "program": "dft", "energy_above_hull_meV_per_atom": 0, "magnetic_order": "none"}, "notes_on_the_results": {"notes": ["Every transition is moved up by 0.67 eV, which makes the least direct gap 3.20 eV, as in HSE06. That is also its band gap.", "The transition across r²SCAN's least direct gap, at the zone-boundary point k = (0, 0.5, 0), is forbidden or nearly so: its Kane energy 2|p|²/m is under 0.01 eV. The first transition at that point whose mean Kane energy is 1 eV or more lies 0.71 eV higher.", "Direct absorption that is under 1 per μm, but can still matter in a thick piece, begins at the least direct gap of 3.20 eV.", "The polarisations' onsets lie close together: their spread, from where one reaches 1 per μm to where all do, is 0.07 eV.", "Up to 10 eV, the mean ε₂, smoothed, has a peak of 7.9 at 6.6 eV.", "Sunlight (AM1.5G) offers 1.1 mA/cm² above the band gap of 3.20 eV, of which a film 500 nm thick on a mirror, with no reflection at its front, absorbs 0.5. With only the radiative loss of a perfect absorber with that gap, a film's efficiency would be 1.2%."]}, "run_times": {"this_property": ["HSE06 single point with band energies (16 atoms, 54 k-points, bands at 6 k-points): 37 s on 16 vCPUs (AMD EPYC).", "r²SCAN single point with independent-particle optics, 2 runs (16 atoms, 72 k-points): 33 s (1 k-point for the optics, 82 empty bands) and 6.5 min (111 empty bands) on 4 vCPUs (AMD EPYC).", "Together these used 38 vCPU-minutes."]}}